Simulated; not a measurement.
{"formula": "Cs2HgAlBr5", "space_group": "I4mm", "property": "Bader charges", "method": {"name": "r²SCAN+rVV10, with Bader's analysis of the density", "program": "our DFT code", "known_error": "In our tests on over 100 crystals, our DFT code's and VASP's mean charges of an element differed by 0.01 e in the median, and by about 0.3 e at most, in perchlorates, where our DFT code's match a calculation with all the electrons."}, "notes": ["A Bader charge is not an oxidation state: in a salt it's usually smaller, and in an alloy it also counts how the atoms share the space.", "Our own script averages the atoms' charges, and gives any maximum of the density on a bond between two like atoms of a non-metal or metalloid to those atoms.", "The values leave out spin–orbit coupling.", "The remaining notes are on the crystal's structure and ground state.", "The gap of a halide in r²SCAN+rVV10 is typically 25 to 35% too narrow, by our tests.", "With spin–orbit coupling a gap in r²SCAN+rVV10 is usually too narrow, so it needn't be nearer the real one than the gap without."], "values": {"mean_charges_e": {"Cs": 0.85, "Hg": -0.01, "Al": 2.34, "Br": -0.8}, "mean_basin_volumes_Å3": {"Cs": 36.7, "Hg": 38.7, "Al": 5.3, "Br": 37.1}}, "structure": {"cell": {"a": 7.787, "c": 9.994}, "sites": [["Cs", "4b", 0, 0.5, 0], ["Hg", "2a", 0, 0, 0.0641], ["Al", "2a", 0, 0, 0.7072], ["Br", "2a", 0, 0, 0.4724], ["Br", "8c", 0.22, 0.22, 0.7543]], "relaxed_in": "r²SCAN+rVV10", "starting_structure": "a calculated one from the Alexandria database"}, "ground_state": {"method": "r²SCAN+rVV10", "program": "our DFT code", "energy_above_hull_meV_per_atom": 44, "magnetic_order": "none"}, "run_times": {"this_property": ["Our DFT code, r²SCAN+rVV10 single point with Bader charges (9 atoms, 5×5×5 k-mesh): 24 s on 4 vCPUs (Intel Xeon)."]}}